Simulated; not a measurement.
{"step": "Ni(NO)* → Ni* + NO*", "face": "δ-Ni₂Si(100)", "about": "Part of a network of reactions for the thermal atomic layer deposition of Ni2Si on itself. The slab was cut from the crystal at rev-vdW-DF2's lattice (a = 5.016, b = 3.715, c = 7.040 Å), and is 6.9 Å thick, with its lowest 44% of atoms held and Ni outermost. In rev-vdW-DF2 it had the lowest surface energy, by only 1 to 3%, of 57 endings of 9 low-index faces that aren't polar, each in its smallest cell, at chemical potentials midway between those of the film's equilibria with its two neighbouring solids. In rev-vdW-DF2's tests of this slab with Cl, CO and an adatom, a finer k-mesh than the energies' moved an energy of adsorption by up to 0.007 eV (0.5%), a wider cell (where the site was the same) by 0.009 eV (0.7%), and more held layers by 0.07 eV (5.0%), where the percentages are of those energies' mean size. The film is taken to be this form of the crystal, though it may grow in another, or be amorphous.", "method": "Plane-wave PAW DFT in our DFT code. rev-vdW-DF2 made the structures and vibrations, from starts that learned potentials proposed, and r²SCAN+rVV10, optB88-vdW and RPBE are single points on those structures. optB88-vdW is close kin to rev-vdW-DF2, so their agreement shows little, and RPBE has no dispersion, so it binds large fragments too weakly. A star marks what is adsorbed. Each fragment is alone in its cell on a clean face, where a film that grows is crowded and rough. Energies are electronic, with no zero-point energy unless they say so. The slab is Ni48Si24, with its lowest 32 atoms held, in a cell of 1.05 nm² by 22.5 Å, with a dipole correction. Its k-mesh is 2×2 shifted for structures and 3×3 for energies, which are extrapolated from a Gaussian smearing of 0.2 eV. Each energy had a search for lower electronic states. rev-vdW-DF2's also tested for a magnet, and the other methods have spin only where it found one. Wavenumbers are with the slab held still, so by the reduced mass the stretch of a bond to one of its atoms is too low, by up to about half where that atom is much the lighter. Reactants and products are each at their lowest found, and apart, from runs that aren't among those timed here. Atoms count as bonded within 1.22 times the sum of their covalent radii plus 0.1 Å, and hollows of different stacking aren't told apart.", "search": "The learned potential PET-MAD began 18 scans and 40 guesses with the bonds half made, and refined the lowest, which it also tried at 24 other places. Another learned potential climbed from 32 copies of the lowest tops. DFT tried 3 of the lowest paths, and a lower one may exist. Moves between sites and conformers are taken to be faster than the step. One calculator jumped between all these structures, which is the likely cause of any warning on its trajectory's energy.", "known_errors": ["Against 15 barriers of small molecules on Ru, Rh, Ir and NiAl, derived from measurements (three are those of functionals that match molecular beams, one of them RPBE), the mean absolute error was 0.41 eV (46% of the mean size) in rev-vdW-DF2, 0.50 (55%) in r²SCAN+rVV10, 0.35 (39%) in optB88-vdW and 0.16 (18%) in RPBE. On average rev-vdW-DF2 put the 7 from the gas 0.56 eV (77%) too low, the 5 splittings on the surface 0.29 eV (31%) too low and the 3 recombinations 0.28 eV (22%) too high. In rev-vdW-DF2, 29 differences between them of over 0.2 eV (0.87 on average) were 58% off, and 86% had the right sign. So rev-vdW-DF2 missed our pass mark (0.2 eV and 25%, with differences under 50% off and 85% right in sign). RPBE met it. Trends between faces are barely tested. No measured case had a halogen, a precursor or a large ligand, or was on Mo or a silicide.", "In all 26 whole reactions that were checked against tabulated enthalpies (of metal halides, carbonyls and RuO₄), all four methods put the way from the gaseous precursor to the film too far uphill, by a mean 1.6 to 1.9 eV a molecule (47% to 57% of the mean size). Their spread doesn't show this error, and how it's shared among the steps is unknown.", "A random 162 steps were searched again on PET-MAD alone, about three times as hard and from another seed. In rev-vdW-DF2 its top was over 0.1 eV lower (about 14% of a typical barrier) in 24, and that much higher in 11. Only 10 of the lower ones were converged saddles that lead to the products, and those were at most 0.5 eV lower.", "As a test of the program alone, VASP made r²SCAN+rVV10 single points on the same structures for 1099 steps of smaller fragments without spin. Its barriers differed from our DFT code's by a mean 0.004 eV (0.6% of their mean size), and by at most 0.03."], "outcome": "The top is a saddle that was converged on DFT's forces, with a negative curvature along its mode. DFT relaxations from its two sides gave the structures before and after it. Those could stop at 0.05 eV/Å, so either may be a shelf and no true minimum.", "top_above_the_reactants_eV": {"rev-vdW-DF2": 0.39, "r²SCAN+rVV10": 0.4, "optB88-vdW": 0.37, "RPBE": 0.5, "range": "0.13 eV, 31% of their mean size (0.03 eV without RPBE)"}, "reaction_energy_eV": {"rev-vdW-DF2": 0.09, "r²SCAN+rVV10": 0.12, "optB88-vdW": 0.09, "RPBE": 0.08, "range": "0.04 eV, of values near zero (0.03 eV without RPBE)", "signs": "agree"}, "rates": {"about": "By transition-state theory, at kT/h over the highest in free energy of the top and the two sides, with no tunnelling, diffusion or count of equivalent paths. Where two fragments meet, a constant is per site, and is to be multiplied by both coverages. The adsorbate's atoms vibrate harmonically on a rigid slab, with imaginary modes and those under 50 cm⁻¹ raised to that, which understates the entropy of what is loosely bound.", "°C": [200, 300, 400], "forward": {"rev-vdW-DF2_zero_point_change_to_the_top_eV": -0.02, "rev-vdW-DF2_prefactor_over_the_top_at_300_°C_per_s": "5.6e+11", "log10_rate_constant_per_s": {"rev-vdW-DF2": [7.7, 8.4, 8.9], "r²SCAN+rVV10": [7.7, 8.4, 8.9], "optB88-vdW": [8.0, 8.7, 9.1], "RPBE": [6.5, 7.5, 8.1], "range": [1.5, 1.2, 1.0], "range_without_RPBE": [0.3, 0.3, 0.2]}}, "backward": {"rev-vdW-DF2_zero_point_change_to_the_top_eV": -0.02, "rev-vdW-DF2_prefactor_over_the_top_at_300_°C_per_s": "9.3e+11", "log10_rate_constant_per_s": {"rev-vdW-DF2": [9.0, 9.5, 9.9], "r²SCAN+rVV10": [9.1, 9.6, 10.0], "optB88-vdW": [9.2, 9.7, 10.0], "RPBE": [7.6, 8.3, 8.9], "range": [1.6, 1.4, 1.1], "range_without_RPBE": [0.2, 0.2, 0.1]}}}, "in_rev-vdW-DF2": {"apart": {"Ni(NO)*": "Ni to 4 Ni and 3 Si", "Ni*": "Ni to 4 Ni and 3 Si", "NO*": "N to 1 Ni"}, "along_the_path": {"before": {"eV_against_the_top_on_the_structures_mesh": -0.06, "parting_Ni1–O3_Å": 2.0, "bonded": "Ni to 4 Ni and 3 Si; N to 1 Ni"}, "top": {"eV_against_the_top_on_the_structures_mesh": 0.0, "parting_Ni1–O3_Å": 2.51, "bonded": "Ni to 4 Ni and 3 Si; N to 1 Ni"}, "after": {"eV_against_the_top_on_the_structures_mesh": -0.25, "parting_Ni1–O3_Å": 4.56, "bonded": "Ni to 4 Ni and 3 Si; N to 1 Ni"}}, "at_the_top": {"bonds_to_the_slab_Å": {"Ni1–Si(s)": [2.34, 2.34, 2.58], "Ni1–Ni(s)": [2.37, 2.5, 2.52, 2.75], "N2–Ni(s)": [1.71]}, "own_bonds_Å": {"N2–O3": 1.19}, "bader_charge_e": -0.35, "bader_charges_e": {"Ni1": 0.0, "N2": 0.07, "O3": -0.43}, "work_function_eV": {"clean": 4.95, "with_it": 4.96}, "d_band_centre_of_the_bonded_atoms_when_clean_eV": -1.64, "largest_move_of_a_slab_atom_Å": 0.48, "wavenumbers_cm-1": "95i 91 124 179 195 300 315 472 1591", "structure_Å": "Ni1 0.00 0.00 0.37; N2 2.68 0.87 1.66; O3 1.65 0.58 2.18; Ni(s) -0.17 -0.15 -1.99; Ni(s) 1.49 1.60 -1.30; Si(s) -1.76 -1.81 -0.15; Si(s) -0.71 2.03 -0.54; Si(s) 1.99 -0.60 -0.70; Ni(s) -2.26 0.32 -0.69; Ni(s) 0.39 -2.23 -0.70; Ni(s) 3.46 1.06 0.15"}}, "run_times": ["a search for a fragment's poses with the learned potential PET-MAD (75 atoms): 166 s on 16 vCPUs (AMD EPYC).", "a search for a step's saddles with the learned potential PET-MAD (75 atoms): 568 s on 16 vCPUs (AMD EPYC).", "rev-vdW-DF2 search for a saddle and its ends in our DFT code, with the learned potential PET-MAD choosing the steps, 2 runs (75 atoms): 133 to 605 s each on 16 vCPUs (AMD EPYC).", "rev-vdW-DF2 relaxation of a slab in our DFT code (72 atoms): 23 s on 16 vCPUs (AMD EPYC).", "rev-vdW-DF2 single point on a slab in our DFT code, with a search for lower electronic states, 3 runs (72 to 75 atoms): 21 to 200 s each on 16 vCPUs (AMD EPYC).", "r²SCAN+rVV10 single point on a slab in our DFT code, with a search for lower electronic states, 2 runs (72 to 75 atoms): 89 to 102 s each on 16 vCPUs (AMD EPYC).", "optB88-vdW single point on a slab in our DFT code, with a search for lower electronic states, 2 runs (72 to 75 atoms): 32 to 33 s each on 16 vCPUs (AMD EPYC).", "RPBE single point on a slab in our DFT code, with a search for lower electronic states, 2 runs (72 to 75 atoms): 26 to 27 s each on 16 vCPUs (AMD EPYC).", "searches for saddles and their ends with a learned potential, and not DFT (75 atoms): 48 s on one shared H100.", "rev-vdW-DF2 force constants of an adsorbate by finite differences in our DFT code (75 atoms): 192 s on 16 vCPUs (AMD EPYC)."]}